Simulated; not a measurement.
{"material": "Ta₃Sb on AlGaN₂(000-1)", "family": "contacts to nitride semiconductors", "design": {"semiconductor": "AlGaN2", "face": "(000-1)", "contact": "Ta3Sb"}, "name": "Ta₃Sb on AlGaN₂(000-1)", "semiconductor": "AlGaN2", "semiconductor_face": "(000-1)", "contact": "Ta3Sb", "contact_structure": "relaxed from COD 1538657", "contact_space_group": "Pm-3n", "spin": "none, so any magnetic order is left out", "terminating_element": null, "segregated_element": null, "method": "Periodic cells of alternating semiconductor and contact, each with two interfaces and its own orientation of the contact, which takes the strain. The learned potential PET-MAD chose each cell's endings and arrangement. Our DFT code then relaxed all but the semiconductor's middle in r²SCAN (PAW, 480 eV). A barrier joins r²SCAN's Fermi level to the bulk's HSE06 band edges through the electrostatic potential in that middle, with spin–orbit coupling in the valence edge. It is the named face's, and the interface energy is the mean of that face's and the opposite one's. The interface energy is against the bulk semiconductor and the strained contact, whose strain energy is the learned potential's, at the chemical potentials given, which are in the middle of any range that is left free, and against the pure element for any added atoms. That with no reservoir has each cell at the potentials that favour it least, of those that the two crystals allow with the difference between the two mixed elements held as given. A relaxation has settled once its forces are under 0.12 eV/Å and the next step promises under 0.03 eV, or once they are under 0.35 eV/Å and two steps have gained under 0.03 eV.", "check_against_measurements": {"summary": "This method failed its comparison with measurements on such contacts. Against published electron barriers of 13 contacts on GaN and AlN, it was 1.16 eV off (root mean square), though studies of n-type and p-type layers differ by more than that among themselves. Within one study, the difference between two contacts was 1.00 eV off, which is worse than the 0.42 eV of predicting none. AlGaN₂, BN, most compounds and interface energies are unchecked. That comparison came before the search was made to favour stoichiometric faces, and a rerun of most of its cases was still worse than predicting none. The calculated gaps of GaN and AlN are 3.15 and 5.61 eV, against a measured 3.43 (Liu et al., MRS Proceedings) and 6.02 (Physical Review B 82, 075208, 2010). So these values are this method's, and aren't known to be a real contact's.", "properties": {}}, "notes": ["with one cell, the barrier is that of the arrangement found, and another search could give a different one", "across this face the ordered alloy is a stack of pure planes, and each face is tried with only three of its four endings, so which parent compound's layer the contact meets, and a surplus of up to a plane, needn't be a preference", "on this polar face the barrier is rough, as the potential's slope in the semiconductor's middle is followed in a straight line to the face", "every interface is clean and at 0 K; the search lets the outer 3 to 4 Å of each crystal mix, which for a reactive metal can take up most or all of the contact, as that may be only 11 Å thick", "the search is short and can miss the lowest arrangement, and the barriers have no image lowering or band bending", "the k-mesh is shifted to leave out the zone's centre, so states at a band's very edge aren't sampled; a negative barrier means that the Fermi level lies in the band, and its size is rough", "VASP supplied the band edges' small steps from the k-mesh to the true extrema, and the spin–orbit shift", "the two mixed elements' chemical potentials differ as the energies of formation of AlN and GaN do, or as nearly as the contact allows", "in choosing the cells, any more or less N than a stoichiometric face has was priced at whichever end of the semiconductor's range of chemical potentials favours it least", "AlGaN₂ is an ordered crystal, which stands for the alloy with equal parts", "the search could add or remove outer atoms, so the element that meets the contact needn't be the one that usually ends this face"], "caution": "Some of these results are doubtful; see the notes after them.", "electron_barrier_eV": 1.52, "hole_barrier_eV": 2.66, "hse06_band_gap_eV": 4.18, "interface_energy_J_per_m2": 0.7, "interface_energy_with_no_reservoir_J_per_m2": 1.16, "values_are": "means over the cells", "cells_without_a_result": 0, "barrier_standard_error_eV": 0.27, "barrier_standard_error_is": "from the 0.27 eV by which such a contact's cells usually scatter", "chemical_potentials_against_the_elements_eV": {"Al": -2.6, "Ga": -0.65, "N": -0.65, "Ta": -0.11, "Sb": -0.33}, "cells": [{"contact_face": "(210)", "contact_strains_percent": [6.8, 3.4], "area_angstrom2": 68.5, "formula": "Al32Ga33N71Sb12Ta35", "electron_barrier_eV": 1.52, "hole_barrier_eV": 2.66, "interface_energy_J_per_m2": 0.7, "rough_electron_barrier_at_the_opposite_face_eV": 1.65, "k_mesh": [6, 2, 1], "largest_force_eV_per_angstrom": 0.09, "relaxation_settled": true, "thickest_mixed_layer_angstrom": 1.0, "contact_atoms": 47, "contact_atoms_over_3.6_angstrom_from_the_semiconductors": 23, "structure_from_the_learned_potential": {"lattice_angstrom": [[4.718, 2.724, 0.0], [-6.291, 10.896, 0.0], [2.01, -3.433, 35.074]], "species": ["Ta", "Sb", "Ta", "Sb", "N", "Ta", "Ta", "Ta", "Ta", "Ta", "Sb", "N", "N", "N", "N", "N", "Ga", "Ga", "Ga", "Ga", "Ga", "N", "Ga", "N", "N", "Ga", "N", "Ga", "N", "N", "N", "N", "Al", "Al", "Al", "Al", "Al", "Al", "Al", "Al", "N", "N", "N", "N", "N", "N", "N", "N", "Ga", "Ga", "Ga", "Ga", "Ga", "Ga", "Ga", "Ga", "N", "N", "N", "N", "N", "N", "N", "N", "Al", "Al", "Al", "Al", "Al", "Al", "Al", "Al", "N", "N", "N", "N", "N", "N", "N", "N", "Ga", "Ga", "Ga", "Ga", "Ga", "Ga", "Ga", "Ga", "N", "N", "N", "N", "N", "N", "N", "N", "Al", "Al", "Al", "Al", "Al", "Al", "Al", "Al", "N", "N", "N", "N", "N", "N", "N", "N", "Ga", "Ga", "Ga", "Ga", "Ga", "Ga", "Ga", "Ga", "N", "N", "N", "N", "N", "N", "N", "N", "Al", "Al", "Al", "Al", "Al", "Al", "Al", "Al", "N", "N", "N", "N", "N", "N", "N", "N", "Ga", "Ta", "Ta", "Ta", "Sb", "Ta", "Ta", "N", "Sb", "Ta", "Ta", "Ta", "Ta", "Ta", "Sb", "Ta", "Sb", "Ta", "Ta", "Sb", "Ta", "Ta", "Ta", "Ta", "Sb", "Ta", "Ta", "Sb", "Ta", "Ta", "Ta", "Ta", "Sb", "Ta", "Ta", "Sb", "Ta", "Ta", "Ta"], "cartesian_positions_angstrom": [[1.841, 6.639, -12.99], [-0.629, 11.174, -12.555], [3.185, 4.438, -11.828], [1.274, 2.356, -11.238], [-2.516, 8.762, -11.234], [-2.982, 6.726, -11.216], [-0.578, 7.987, -11.215], [-0.447, 4.811, -11.046], [-3.295, 10.596, -10.936], [-1.647, 13.171, -10.611], [1.81, 6.326, -10.238], [-1.351, 6.412, -9.978], [3.55, 3.693, -9.916], [0.288, 9.179, -9.91], [-2.094, 11.489, -9.734], [-4.68, 10.583, -9.595], [-1.52, 6.355, -8.028], [3.16, 3.651, -7.998], [0.041, 9.104, -8.013], [-4.74, 11.703, -7.918], [-1.62, 11.782, -7.869], [1.551, 2.696, -7.46], [-0.004, 3.689, -8.261], [-1.546, 8.187, -7.355], [-0.008, 5.447, -7.266], [1.602, 6.364, -7.663], [-3.11, 5.515, -7.285], [-3.17, 9.102, -7.603], [-0.029, 10.882, -7.28], [3.22, 5.446, -7.294], [4.673, 2.698, -7.239], [-3.159, 10.902, -7.152], [-0.023, 10.881, -5.346], [-3.16, 10.917, -5.289], [1.593, 8.198, -5.372], [-1.54, 8.155, -5.385], [3.185, 5.438, -5.39], [-0.004, 5.427, -5.374], [-0.022, 0.004, -5.362], [1.558, 2.73, -5.463], [-1.569, 11.804, -4.791], [-4.74, 11.822, -4.818], [0.003, 9.074, -4.82], [-3.14, 9.06, -4.844], [1.586, 6.362, -4.854], [-1.56, 6.363, -4.814], [3.12, 3.624, -4.831], [0.015, 3.625, -4.819], [-1.573, 11.804, -2.846], [-4.718, 11.804, -2.846], [0.0, 9.08, -2.846], [-3.145, 9.08, -2.846], [1.573, 6.356, -2.846], [-1.573, 6.356, -2.846], [3.145, 3.632, -2.846], [0.0, 3.632, -2.846], [0.0, 10.896, -2.178], [-3.145, 10.896, -2.178], [1.573, 8.172, -2.178], [-1.573, 8.172, -2.178], [3.145, 5.448, -2.178], [0.0, 5.448, -2.178], [0.0, 0.0, -2.178], [1.573, 2.724, -2.178], [0.0, 10.896, -0.286], [-3.145, 10.896, -0.286], [1.573, 8.172, -0.286], [-1.573, 8.172, -0.286], [3.145, 5.448, -0.286], [0.0, 5.448, -0.286], [0.0, 0.0, -0.286], [1.573, 2.724, -0.286], [-1.573, 11.804, 0.286], [-4.718, 11.804, 0.286], [0.0, 9.08, 0.286], [-3.145, 9.08, 0.286], [1.573, 6.356, 0.286], [-1.573, 6.356, 0.286], [3.145, 3.632, 0.286], [0.0, 3.632, 0.286], [-1.573, 11.804, 2.252], [-4.718, 11.804, 2.252], [0.0, 9.08, 2.252], [-3.145, 9.08, 2.252], [1.573, 6.356, 2.252], [-1.573, 6.356, 2.252], [3.145, 3.632, 2.252], [0.0, 3.632, 2.252], [0.0, 10.896, 2.919], [-3.145, 10.896, 2.919], [1.573, 8.172, 2.919], [-1.573, 8.172, 2.919], [3.145, 5.448, 2.919], [0.0, 5.448, 2.919], [0.0, 0.0, 2.919], [1.573, 2.724, 2.919], [0.005, 10.898, 4.809], [-3.141, 10.897, 4.81], [1.575, 8.177, 4.798], [-1.569, 8.17, 4.811], [3.142, 5.447, 4.8], [-0.004, 5.452, 4.806], [0.0, -0.001, 4.799], [1.574, 2.72, 4.795], [-1.568, 11.809, 5.402], [-4.722, 11.801, 5.392], [0.008, 9.078, 5.404], [-3.14, 9.078, 5.399], [1.569, 6.366, 5.387], [-1.581, 6.354, 5.413], [3.143, 3.628, 5.387], [0.002, 3.628, 5.37], [0.007, 3.617, 7.302], [1.565, 6.383, 7.328], [1.555, 0.906, 7.338], [3.135, 3.624, 7.33], [0.025, 9.075, 7.354], [-1.563, 11.825, 7.353], [-3.13, 9.079, 7.349], [-1.59, 6.348, 7.373], [3.136, 5.459, 7.966], [0.008, 5.428, 7.977], [-3.147, 10.909, 7.996], [0.006, 10.892, 8.033], [-1.546, 8.175, 8.036], [1.565, 2.717, 8.023], [-0.019, 0.024, 8.068], [1.569, 8.161, 8.131], [3.094, 5.433, 9.807], [0.03, 5.377, 9.813], [-3.137, 10.927, 9.844], [-1.49, 8.194, 9.901], [-4.695, 8.168, 9.901], [1.57, 2.709, 9.898], [4.656, 2.805, 9.969], [1.584, 8.136, 10.064], [-3.094, 9.092, 10.378], [-1.558, 11.85, 10.44], [-0.04, 3.563, 10.467], [-1.48, 6.355, 10.453], [3.027, 3.718, 10.538], [-4.701, 11.806, 10.532], [1.539, 6.244, 10.588], [0.034, 9.117, 10.674], [-1.444, 11.777, 12.381], [-0.83, 6.281, 12.383], [1.86, 4.76, 12.385], [-0.452, 3.472, 12.511], [-2.999, 9.26, 12.537], [-4.346, 11.786, 12.612], [0.007, 9.458, 12.898], [-2.698, 6.29, 13.033], [3.947, 3.244, 13.674], [1.421, 7.458, 14.196], [-1.86, 7.658, 14.591], [1.313, 2.383, 14.704], [-4.741, 9.79, 14.743], [-2.36, 11.129, 14.793], [-0.126, 5.012, 14.89], [2.797, 5.352, 15.28], [0.086, 9.656, 15.85], [3.898, 3.161, 16.508], [-2.59, 8.88, 16.935], [-4.133, 11.574, 17.038], [-2.177, 5.511, 16.991], [0.19, 6.886, 17.035], [0.681, 3.345, 17.086], [-1.15, 11.84, 17.51], [2.64, 5.387, 18.174], [0.093, 9.749, 18.764], [-0.101, 4.668, 19.288], [-1.643, 7.315, 19.336], [0.323, 1.151, 19.293], [2.684, 2.538, 19.293], [-3.179, 9.943, 19.322], [1.356, 7.556, 19.755], [-1.198, 11.948, 20.383], [2.559, 5.382, 21.099], [-3.935, 11.223, 21.559], [0.832, 2.933, 21.524], [-3.49, 7.855, 21.618], [-1.099, 9.152, 21.635], [-0.635, 5.744, 21.661]]}, "structure_relaxed_in_r2scan": {"lattice_angstrom": [[4.718, 2.724, 0.0], [-6.291, 10.896, 0.0], [1.929, -3.345, 35.048]], "species": ["Ta", "Sb", "Ta", "Sb", "N", "Ta", "Ta", "Ta", "Ta", "Ta", "Sb", "N", "N", "N", "N", "N", "Ga", "Ga", "Ga", "Ga", "Ga", "N", "Ga", "N", "N", "Ga", "N", "Ga", "N", "N", "N", "N", "Al", "Al", "Al", "Al", "Al", "Al", "Al", "Al", "N", "N", "N", "N", "N", "N", "N", "N", "Ga", "Ga", "Ga", "Ga", "Ga", "Ga", "Ga", "Ga", "N", "N", "N", "N", "N", "N", "N", "N", "Al", "Al", "Al", "Al", "Al", "Al", "Al", "Al", "N", "N", "N", "N", "N", "N", "N", "N", "Ga", "Ga", "Ga", "Ga", "Ga", "Ga", "Ga", "Ga", "N", "N", "N", "N", "N", "N", "N", "N", "Al", "Al", "Al", "Al", "Al", "Al", "Al", "Al", "N", "N", "N", "N", "N", "N", "N", "N", "Ga", "Ga", "Ga", "Ga", "Ga", "Ga", "Ga", "Ga", "N", "N", "N", "N", "N", "N", "N", "N", "Al", "Al", "Al", "Al", "Al", "Al", "Al", "Al", "N", "N", "N", "N", "N", "N", "N", "N", "Ga", "Ta", "Ta", "Ta", "Sb", "Ta", "Ta", "N", "Sb", "Ta", "Ta", "Ta", "Ta", "Ta", "Sb", "Ta", "Sb", "Ta", "Ta", "Sb", "Ta", "Ta", "Ta", "Ta", "Sb", "Ta", "Ta", "Sb", "Ta", "Ta", "Ta", "Ta", "Sb", "Ta", "Ta", "Sb", "Ta", "Ta", "Ta"], "cartesian_positions_angstrom": [[1.922, 6.613, -13.01], [-0.581, 11.154, -12.584], [3.291, 4.346, -11.796], [1.39, 2.217, -11.282], [-2.436, 8.719, -11.257], [-2.894, 6.679, -11.237], [-0.494, 7.961, -11.196], [-0.361, 4.76, -10.932], [-3.22, 10.566, -10.92], [-1.499, 13.061, -10.588], [1.926, 6.263, -10.284], [-1.27, 6.368, -9.981], [3.646, 3.597, -9.918], [0.36, 9.148, -9.871], [-2.054, 11.447, -9.675], [-4.523, 10.324, -9.48], [-1.522, 6.365, -8.017], [3.18, 3.629, -8.013], [0.036, 9.104, -7.995], [-4.717, 11.682, -7.904], [-1.622, 11.76, -7.819], [1.57, 2.682, -7.442], [0.005, 3.694, -8.265], [-1.603, 8.217, -7.39], [0.0, 5.463, -7.251], [1.606, 6.358, -7.732], [-3.106, 5.497, -7.275], [-3.245, 9.155, -7.835], [-0.02, 10.881, -7.249], [3.216, 5.429, -7.295], [4.689, 2.692, -7.227], [-3.16, 10.892, -7.114], [-0.007, 10.885, -5.354], [-3.16, 10.901, -5.281], [1.589, 8.189, -5.379], [-1.573, 8.174, -5.427], [3.18, 5.439, -5.404], [-0.002, 5.439, -5.381], [-0.02, 0.003, -5.357], [1.561, 2.728, -5.47], [-1.567, 11.803, -4.778], [-4.739, 11.822, -4.798], [-0.006, 9.07, -4.817], [-3.144, 9.063, -4.8], [1.59, 6.36, -4.825], [-1.566, 6.374, -4.809], [3.124, 3.627, -4.817], [0.015, 3.628, -4.813], [-1.573, 11.804, -2.846], [-4.718, 11.804, -2.846], [0.0, 9.08, -2.846], [-3.145, 9.08, -2.846], [1.573, 6.356, -2.846], [-1.573, 6.356, -2.846], [3.145, 3.632, -2.846], [0.0, 3.632, -2.846], [0.0, 10.896, -2.178], [-3.145, 10.896, -2.178], [1.573, 8.172, -2.178], [-1.573, 8.172, -2.178], [3.145, 5.448, -2.178], [0.0, 5.448, -2.178], [0.0, 0.0, -2.178], [1.573, 2.724, -2.178], [0.0, 10.896, -0.286], [-3.145, 10.896, -0.286], [1.573, 8.172, -0.286], [-1.573, 8.172, -0.286], [3.145, 5.448, -0.286], [0.0, 5.448, -0.286], [0.0, 0.0, -0.286], [1.573, 2.724, -0.286], [-1.573, 11.804, 0.286], [-4.718, 11.804, 0.286], [0.0, 9.08, 0.286], [-3.145, 9.08, 0.286], [1.573, 6.356, 0.286], [-1.573, 6.356, 0.286], [3.145, 3.632, 0.286], [0.0, 3.632, 0.286], [-1.573, 11.804, 2.252], [-4.718, 11.804, 2.252], [0.0, 9.08, 2.252], [-3.145, 9.08, 2.252], [1.573, 6.356, 2.252], [-1.573, 6.356, 2.252], [3.145, 3.632, 2.252], [0.0, 3.632, 2.252], [0.0, 10.896, 2.919], [-3.145, 10.896, 2.919], [1.573, 8.172, 2.919], [-1.573, 8.172, 2.919], [3.145, 5.448, 2.919], [0.0, 5.448, 2.919], [0.0, 0.0, 2.919], [1.573, 2.724, 2.919], [0.0, 10.893, 4.82], [-3.145, 10.889, 4.82], [1.571, 8.171, 4.804], [-1.575, 8.166, 4.821], [3.139, 5.441, 4.808], [-0.006, 5.446, 4.811], [-0.003, -0.007, 4.809], [1.573, 2.713, 4.803], [-1.573, 11.803, 5.397], [-4.724, 11.795, 5.386], [0.005, 9.072, 5.392], [-3.145, 9.073, 5.402], [1.567, 6.359, 5.379], [-1.582, 6.346, 5.4], [3.141, 3.623, 5.381], [0.0, 3.622, 5.359], [0.006, 3.605, 7.301], [1.563, 6.37, 7.332], [1.553, 0.893, 7.348], [3.132, 3.614, 7.341], [0.017, 9.063, 7.354], [-1.574, 11.811, 7.366], [-3.142, 9.066, 7.376], [-1.592, 6.334, 7.371], [3.138, 5.451, 7.949], [0.005, 5.414, 7.957], [-3.156, 10.899, 7.997], [-0.012, 10.873, 8.017], [-1.548, 8.155, 8.008], [1.56, 2.706, 8.004], [-0.02, 0.011, 8.049], [1.564, 8.15, 8.098], [3.106, 5.42, 9.813], [0.031, 5.361, 9.813], [-3.151, 10.897, 9.88], [-1.519, 8.18, 9.898], [-4.708, 8.148, 9.919], [1.563, 2.704, 9.905], [4.653, 2.796, 9.973], [1.572, 8.123, 10.053], [-3.116, 9.052, 10.322], [-1.57, 11.851, 10.438], [-0.037, 3.558, 10.46], [-1.491, 6.333, 10.428], [3.025, 3.703, 10.492], [-4.716, 11.808, 10.524], [1.543, 6.235, 10.532], [0.019, 9.08, 10.643], [-1.367, 11.768, 12.385], [-0.839, 6.315, 12.361], [1.867, 4.851, 12.39], [-0.455, 3.534, 12.524], [-2.944, 9.408, 12.554], [-4.289, 11.851, 12.615], [0.019, 9.485, 12.906], [-2.699, 6.448, 13.003], [3.971, 3.313, 13.649], [1.516, 7.541, 14.184], [-1.79, 7.742, 14.578], [1.324, 2.458, 14.691], [-4.69, 9.958, 14.757], [-2.329, 11.301, 14.881], [-0.116, 5.108, 14.872], [2.805, 5.393, 15.296], [0.148, 9.737, 15.859], [3.945, 3.235, 16.499], [-2.554, 8.988, 16.944], [-4.131, 11.677, 17.074], [-2.124, 5.568, 17.007], [0.241, 6.956, 17.023], [0.711, 3.439, 17.064], [-1.129, 11.942, 17.521], [2.68, 5.443, 18.162], [0.143, 9.825, 18.728], [-0.063, 4.729, 19.289], [-1.587, 7.396, 19.288], [0.335, 1.213, 19.318], [2.7, 2.605, 19.316], [-3.156, 10.021, 19.328], [1.41, 7.645, 19.718], [-1.17, 12.004, 20.378], [2.568, 5.471, 21.075], [-3.923, 11.272, 21.598], [0.848, 2.988, 21.529], [-3.43, 7.884, 21.551], [-1.064, 9.232, 21.58], [-0.642, 5.812, 21.666]]}}], "notes_on_the_results": {"notes": ["in cell 1 the two interfaces together hold much more N than the semiconductor's formula gives, as the search could add and remove atoms; a real contact with less N to draw on could have another barrier", "the search could add or remove atoms at the chemical potentials given, as if from a reservoir, and the interface energy includes what that gained; had the two crystals been their only source, with pure elements left over or the alloy's proportions shifted, the same cells would give 1.16 J/m², or less if those elements reacted in turn"]}, "run_times": ["structure search with the learned potential PET-MAD (183 atoms): 1,236 s on 16 vCPUs (AMD EPYC).", "r²SCAN relaxation in our DFT code (183 atoms): 971 s on 16 vCPUs (Intel Xeon).", "r²SCAN single point in our DFT code (183 atoms): 1,466 s on 16 vCPUs (Intel Xeon)."]}